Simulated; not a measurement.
{"formula": "Mg10Si3O14(OH)4", "space_group": "Pnnm", "property": "relaxed structure and ground state", "method": {"name": "BEEF-vdW", "program": "VASP 6.6.1", "in_general": "The crystal is relaxed with density functional theory in VASP, a plane-wave PAW code, using BEEF-vdW, a nonlocal van der Waals functional that was trained on molecules, solids and surfaces, with spin. DFT starts from a learned potential's guess (PET-MAD or PET-OMat) where that lies near the starting structure, and from the starting structure too where the guess goes far. A few collinear magnetic orders are tried wherever a moment survives, and the relaxation keeps the starting symmetry unless such an order lowers it. All this is at 0 K, for perfectly ordered crystals, without zero-point energy, spin–orbit coupling or a Hubbard U. VASP gives the energies, forces and stresses, and our own optimiser moves the atoms and the cell, with the stress corrected for the finite cutoff."}, "values": {"volume_Å3_per_atom": 9.29, "density_g_per_cm3": 3.16, "formation_energy_eV_per_atom": -2.486, "band_gap_eV": 5.11, "least_direct_gap_eV": 5.11, "magnetic_order": "none"}, "structure": {"cell": {"a": 5.181, "b": 14.182, "c": 8.849}, "sites": [["Mg", "4e", 0, 0, 0.3421], ["Mg", "4f", 0, 0.5, 0.3211], ["Mg", "4g", 0.33, 0.1739, 0], ["Mg", "8h", 0.1583, 0.823, 0.1763], ["H", "8h", 0.0771, 0.1925, 0.3972], ["Si", "2a", 0, 0, 0], ["Si", "4g", 0.0143, 0.3767, 0], ["O", "4g", 0.0077, 0.2594, 0], ["O", "4g", 0.2905, 0.5856, 0], ["O", "4g", 0.3046, 0.9208, 0], ["O", "8h", 0.018, 0.2476, 0.3414], ["O", "8h", 0.1437, 0.0731, 0.1446], ["O", "8h", 0.1675, 0.4133, 0.1557]], "relaxed_in": "BEEF-vdW", "starting_structure": "a published one from the Crystallography Open Database, whose coordinates are uncertain", "before_relaxation": {"space_group": "Pnn2", "cell": {"a": 5.109, "b": 14.024, "c": 8.733}, "sites": [["Mg", "2a", 0, 0, 0], ["Mg", "2a", 0, 0, 0.317], ["Mg", "2b", 0, 0.5, 0.3339], ["Mg", "2b", 0, 0.5, 0.9755], ["Mg", "4c", 0.1539, 0.176, 0.8383], ["Mg", "4c", 0.1642, 0.1775, 0.4873], ["Mg", "4c", 0.1721, 0.3269, 0.1572], ["H", "4c", 0.1, 0.8, 0.0625], ["H", "4c", 0.18, 0.73, 0.2125], ["Si", "2a", 0, 0, 0.6548], ["Si", "4c", 0.0141, 0.6234, 0.6574], ["O", "4c", 0.0048, 0.7402, 0.6555], ["O", "4c", 0.012, 0.7552, 0.0005], ["O", "4c", 0.022, 0.7505, 0.3174], ["O", "4c", 0.144, 0.924, 0.5094], ["O", "4c", 0.147, 0.9298, 0.8006], ["O", "4c", 0.153, 0.5855, 0.5026], ["O", "4c", 0.185, 0.5889, 0.8146], ["O", "4c", 0.1931, 0.5783, 0.1575], ["O", "4c", 0.2088, 0.9153, 0.1689]]}}, "measured": ["Measured at an unlisted temperature: a = 5.089 Å, b = 13.968 Å and c = 8.696 Å (Pacalo and Parise, American Mineralogist 77, 681, 1992; COD 9001445). That crystal was made under high pressure. The relaxed volume is 5.2% larger. In the measured cell, the relaxed fractional coordinates put every atom within 0.09 Å of its measured place.", "The calculation began from the structure of COD 9007379 (Koch-Müller et al., Physics and Chemistry of Minerals, 2005)."], "notes_on_the_results": {"notes": ["Relaxed Mg₁₀Si₃O₁₄(OH)₄: space group Pnnm, 70 atoms in the primitive cell, 9.29 Å³ per atom, 3.16 g/cm³", "The crystal began in space group Pnn2 with 70 atoms in the primitive cell, and ended within 0.03 Å of this higher symmetry.", "Neighbours: Mg1, Mg2 and Mg3 have 6 O at 2.04 to 2.32 Å [MgO₆ octahedron, uneven bonds, angles 72 to 100°]. Mg4 has 6 O at 1.99 to 2.22 Å [MgO₆ octahedron, uneven bonds, angles 74 to 100°]. H has 1 O at 0.97 Å, and faces 1 O at 1.90 Å (O–H···O 177°). Si1 has 6 O (4 at 1.81 and 2 at 1.94 Å) [SiO₆ octahedron]. Si2 has 4 O (1 at 1.66 and 3 at 1.67 Å) [SiO₄ tetrahedron]. O1 and O6 have 1 Si at 1.66 to 1.67 Å and 3 Mg at 2.06 to 2.16 Å. O2 has 1 Si at 1.67 Å and 2 Mg at 2.15 Å. O3 has 1 Si at 1.94 Å and 5 Mg (2 at 2.19, 2 at 2.22 and 1 at 2.32 Å). O4 has 1 H at 0.97 Å and 3 Mg (1 at 1.99, 1 at 2.00 and 1 at 2.04 Å). O5 has 1 Si at 1.81 Å and 4 Mg at 2.14 to 2.17 Å. The shortest Mg–Mg distance is 2.79 Å, Mg–Si 3.00 Å and Si–Si 3.50 Å.", "DFT ends in this structure both from the starting structure and from a learned potential's guess.", "Formation energy: −2.486 eV per atom, from hcp Mg (space group P6_3/mmc), H₂ molecules, Si (space group Fd-3m) and O₂ molecules.", "Magnetism: no moments survive from a start with parallel spins.", "Band gap (BEEF-vdW): 5.11 eV, direct, at Γ."]}, "run_times": {"this_calculation": ["The learned potential PET-MAD, first guess at the structure, which DFT may not use (70 atoms): 20 s on 4 vCPUs (AMD EPYC).", "VASP, BEEF-vdW single point, 2 runs (70 atoms, spin-polarised, light settings): 9.3 min (8 k-points) and 16 min (12 k-points) on 32 vCPUs (AMD EPYC).", "The learned potential PET-OMat, finite-difference Hessian to precondition DFT's relaxation, 3 runs (70 atoms): 21 to 33 s each on 4 vCPUs, summing to 78 s.", "VASP, BEEF-vdW relaxation, 3 runs (70 atoms): from 25 min (36 k-points, 3 steps) to 57 min (6 k-points, 17 steps) on 32 vCPUs (AMD EPYC), summing to 2.1 h.", "VASP, BEEF-vdW single point with band energies (70 atoms, 16 k-points, bands at 51 k-points): 32 min on 32 vCPUs (AMD EPYC).", "Together these used 98 vCPU-hours."]}}